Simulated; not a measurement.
{"formula": "CsK5I6", "space_group": "C2/m", "property": "spin–orbit splittings at the band edges", "method": {"name": "r²SCAN with spin–orbit coupling", "program": "dft", "known_error": "In our tests on 11 semiconductors with no atom heavier than tellurium, r²SCAN's split-off energies were typically 5% under the measured ones (in Carrier and Wei, arXiv:cond-mat/0403409), while its gaps are usually too narrow, and its spin splittings have had only one test against measurement (Sakano et al., arXiv:1205.3005)."}, "notes": ["The bands, and so the gap, were made self-consistent with spin–orbit coupling, with no atom moved.", "The crystal has an inversion, which with time reversal keeps every level twofold, so no band's spins are split.", "The remaining notes are on the crystal's structure and ground state.", "The gap of a halide in r²SCAN+rVV10 is typically 25 to 35% too narrow, by our tests.", "With spin–orbit coupling a gap in r²SCAN+rVV10 is usually too narrow, so it needn't be nearer the real one than the gap without."], "values": {"r²SCAN_gap_without_the_coupling_eV": 4.59, "r²SCAN_gap_with_the_coupling_eV": 4.28, "valence_top_at": "Γ", "conduction_bottom_at": "Γ", "valence_spin_splitting_meV": 0, "valence_spin_splitting_coefficient_α_eV_Å": 0, "conduction_spin_splitting_meV": 0, "conduction_spin_splitting_coefficient_α_eV_Å": 0}, "structure": {"cell": {"a": 8.737, "b": 15.12, "c": 8.725, "beta": 109.57}, "sites": [["Cs", "2a", 0, 0, 0], ["K", "2d", 0, 0.5, 0.5], ["K", "4g", 0, 0.332, 0], ["K", "4h", 0, 0.1619, 0.5], ["I", "4i", 0.2633, 0, 0.7426], ["I", "8j", 0.2385, 0.3255, 0.7406]], "relaxed_in": "r²SCAN+rVV10", "starting_structure": "a calculated one from the Alexandria database"}, "ground_state": {"method": "r²SCAN+rVV10", "program": "dft", "energy_above_hull_meV_per_atom": 16, "magnetic_order": "none"}, "notes_on_the_results": {"notes": ["Without the coupling, the valence edge at Γ has three levels within 24 meV. With it, the second pair of levels there lies 13 meV lower than the first, and the third 389 meV lower. The closest fit to one threefold level has a split-off energy of 382 meV. That doesn't count as a value, since without the coupling another level lies 339 meV lower, and the coupling here may be strong enough to mingle the two.", "Without the coupling, the conduction edge isn't a threefold level that lies clear of the other bands, so it gets no split-off energy."]}, "run_times": {"this_property": ["r²SCAN single point, 2 runs (12 atoms): 20 s (3×3×3 k-mesh) and 44 s (80 k-points) on 4 vCPUs (Intel Xeon).", "r²SCAN single point with band energies (12 atoms, 3×3×3 k-mesh, bands at 48 k-points): 9 s on 16 vCPUs (AMD EPYC).", "r²SCAN single point with band energies (12 atoms, 3×3×3 k-mesh, bands at 5 k-points): 19 s on 4 vCPUs (Intel Xeon).", "r²SCAN+SOC single point with band energies (12 atoms, 3×3×3 k-mesh, with a search for the band edges over many further k-points): 13 s on 16 vCPUs (AMD EPYC).", "Together these used 11 vCPU-minutes."]}}